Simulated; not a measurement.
{"material": "P6₃mc BeO(10-10) on Fm-3m Pd(100)", "what": "A dielectric film's permittivity, and the inverse capacitance of its ideal interface, calculated in r²SCAN+rVV10", "check_against_measurements": "The interface capacitance from this method failed its check against measurements, so it is only an ideal, abrupt interface's and shouldn't be taken for a real device's. On six measured capacitors it did worse than guessing, being about 60 m²/F too low for two of amorphous Al₂O₃, for which sapphire stood in, and from 7 too low to 9 too high for the others. The permittivities were far better than guessing, but also missed the bars that were set beforehand: the static one through a few crystals with soft modes, and the electronic one narrowly.", "cell": {"method": "Both lattices are from r²SCAN+rVV10 in VASP, and the electrode is strained to fit the film. This is the pair's smallest fit, whose faces needn't be those that would grow. The learned potential PET-MAD, with D3's dispersion, relaxed 32 placings and chose the endings and how the two lie. r²SCAN+rVV10 in our DFT code then relaxed the stack to 0.01 eV/Å, within any symmetry that it nearly had, and with the electrode's last 3 Å held where that potential left it. The DFT runs have no spin. It wasn't searched for unstable modes, and nothing tests whether the two would react.", "film": {"bulk_lattice_lengths_A": [2.689, 2.689, 4.366], "atoms": 120, "thickness_between_outer_atoms_A": 21.6, "plane_at_the_interface_before_relaxing": "3 Be and 3 O"}, "electrode": {"bulk_lattice_lengths_A": [3.897, 3.897, 3.897], "atoms": 25, "thickness_between_outer_atoms_A": 8.3, "plane_at_the_interface_before_relaxing": "5 Pd", "strain_in_the_plane": "−2.4% and −4.9%"}, "shortest_distance_across": "2.21 Å, from the electrode's Pd to the film's O"}, "definitions": "The permittivity is along the film's normal. For a film of thickness t, 1/C per area is t/(ε ε₀) plus this one interface's inverse capacitance, and a capacitor's other interface adds its own. t counts from where the film would begin if all its atoms had the density of its middle, and each Å by which that plane is moved into the film adds 11.29/ε m²/F. A negative value only means that the film acts thinner than t. The added oxide thickness is the same quantity in Å of SiO₂. The electrode's imperfect screening is included. A small part of that, the Fermi level's rise within its bands, was worked out from its levels outside the program. Here t counts from 1.27 Å above the electrode's highest atom. Our DFT code's own output counts t from the input's dielectric_boundary, midway between the two sides, and lacks that small part, so it prints another value.", "with_relaxed_ions": {"method": "r²SCAN+rVV10, on 10×2 k-points with 0.15 eV of Gaussian smearing. A charged sheet over the film draws in 3×10¹² electrons per cm², and the values come from a straight line through the potential's change in the film. The ions relax in its field, at 0 K, with the film free along its normal and in shear but clamped in its plane. Constant forces cancel those that the first relaxation left.", "program": "Our DFT code (PAW, 500 eV)", "known_error": "The permittivity was a median of 4% from measurements at room temperature, on 39 crystals, but four of the five measured above 30 came out 18 to 110% too high. The inverse capacitance failed its check, and in trials on about 40 stacks a thicker film, a tighter relaxation or an electrode's finer k-mesh moved it by up to 0.8 m²/F, but for one that then fell into another structure.", "errors_from_the_lines_bend_and_any_leak_alone": {"permittivity": 0.03, "inverse_capacitance_m2_per_F": 0.09}, "static_permittivity": 6.71, "inverse_interface_capacitance_m2_per_F": -1.1, "added_oxide_thickness_A": -0.4}, "with_frozen_ions": {"method": "r²SCAN+rVV10, on 10×2 k-points with 0.15 eV of Gaussian smearing. A charged sheet over the film draws in 3×10¹² electrons per cm², and the values come from a straight line through the potential's change in the film. The ions are frozen.", "program": "Our DFT code (PAW, 500 eV)", "known_error": "The permittivity was 5% too high on average, against 36 measured crystals. This inverse capacitance wasn't compared with measurements. A k-mesh twice as fine moved it by up to 0.3 m²/F on ten electrodes. VASP repeated it within 0.5 on five of the six stacks that had a value in both codes.", "errors_from_the_lines_bend_and_any_leak_alone": {"permittivity": 0.003, "inverse_capacitance_m2_per_F": 0.05}, "electronic_permittivity": 2.95, "inverse_interface_capacitance_m2_per_F": -0.7, "added_oxide_thickness_A": -0.2}, "bulk_crystal": {"method": "The dielectric response of the film's bulk crystal in r²SCAN+rVV10, along the film's normal, at 0 K and in a fixed cell", "program": "our DFT code", "known_error": "Against measurements, the electronic value was 5% too high on average (41 crystals). The static one was a median of 5% off (43), but up to 60% too high where a mode is soft, and over three times too high in rutile.", "pressure_at_this_lattice_GPa": -0.4, "static_permittivity": 6.71, "electronic_permittivity": 2.95}, "structure": {"about": "As relaxed above. The first 120 atoms are the film's.", "cell_in_the_plane_A": [[2.689, 0.0], [0.0, 13.099]], "symbols": "Be O Be O Be O Be O Be O Be O Be O Be O Be O Be O Be O Be O Be O Be O Be O Be O Be O Be O Be O Be O Be O Be O Be O Be O Be O Be O Be O Be O Be O Be O Be O Be O Be O Be O Be O Be O Be O Be O Be O Be O Be O Be O Be O Be O Be O Be O Be O Be O Be O Be O Be O Be O Be O Be O Be O Be O Be O Be O Be O Be O Pd Pd Pd Pd Pd Pd Pd Pd Pd Pd Pd Pd Pd Pd Pd Pd Pd Pd Pd Pd Pd Pd Pd Pd Pd", "positions_A": "0.84 4.21 37.84; 0.84 2.73 38.05; 2.19 2.18 37.43; 2.19 0.52 37.36; 2.19 4.34 35.73; 2.19 2.71 35.76; 0.84 2.19 35.00; 0.84 0.53 34.99; 0.84 4.35 33.43; 0.84 2.71 33.44; 2.19 2.18 32.67; 2.19 0.53 32.66; 2.19 4.36 31.11; 2.19 2.71 31.11; 0.84 2.18 30.34; 0.84 0.53 30.34; 0.84 4.36 28.79; 0.84 2.71 28.78; 2.19 2.18 28.01; 2.19 0.53 28.01; 2.19 4.36 26.46; 2.19 2.71 26.46; 0.84 2.18 25.68; 0.84 0.53 25.68; 0.84 4.36 24.13; 0.84 2.71 24.13; 2.19 2.17 23.35; 2.19 0.53 23.35; 2.18 4.36 21.80; 2.18 2.71 21.80; 0.84 2.17 21.02; 0.84 0.53 21.02; 0.84 4.36 19.47; 0.84 2.71 19.46; -0.50 2.17 18.70; -0.50 0.53 18.69; 2.18 4.38 17.09; 2.18 2.73 17.12; 0.84 2.13 16.45; 0.84 0.56 16.43; 0.84 8.58 37.84; 0.84 7.10 38.05; 2.19 6.55 37.43; 2.19 4.89 37.36; 2.19 8.71 35.73; 2.19 7.08 35.76; 0.84 6.55 35.01; 0.84 4.89 35.00; 0.84 8.72 33.43; 0.84 7.08 33.44; 2.19 6.54 32.67; 2.19 4.89 32.66; 2.19 8.72 31.11; 2.19 7.08 31.11; 0.84 6.54 30.34; 0.84 4.89 30.34; 0.84 8.72 28.79; 0.84 7.08 28.79; 2.19 6.54 28.01; 2.19 4.89 28.01; 2.19 8.72 26.46; 2.19 7.08 26.46; 0.84 6.54 25.69; 0.84 4.89 25.68; 0.84 8.73 24.14; 0.84 7.08 24.14; 2.19 6.54 23.36; 2.19 4.89 23.36; 2.18 8.73 21.81; 2.18 7.08 21.81; 0.84 6.54 21.04; 0.84 4.89 21.03; 0.84 8.73 19.49; 0.84 7.08 19.49; 2.18 6.53 18.74; 2.18 4.89 18.71; 2.18 8.73 17.14; 2.18 7.09 17.17; 0.84 6.51 16.54; 0.84 4.96 16.44; 0.84 12.94 37.84; 0.84 11.46 38.05; 2.19 10.92 37.43; 2.19 9.25 37.36; 2.19 13.07 35.73; 2.19 11.44 35.76; 0.84 10.92 35.00; 0.84 9.26 35.00; 0.84 13.09 33.43; 0.84 11.44 33.44; 2.19 10.91 32.67; 2.19 9.26 32.67; 2.19 13.09 31.11; 2.19 11.44 31.11; 0.84 10.91 30.34; 0.84 9.26 30.34; 0.84 13.09 28.78; 0.84 11.44 28.78; 2.19 10.91 28.01; 2.19 9.26 28.01; 2.19 13.09 26.46; 2.19 11.44 26.46; 0.84 10.91 25.68; 0.84 9.26 25.69; 0.84 13.09 24.13; 0.84 11.44 24.13; 2.19 10.91 23.36; 2.19 9.26 23.36; 2.18 13.09 21.80; 2.18 11.44 21.80; 0.84 10.91 21.03; 0.84 9.26 21.04; 0.84 0.00 19.46; 0.84 11.44 19.47; -0.50 10.90 18.71; -0.50 9.26 18.72; -0.50 13.09 17.10; -0.50 11.44 17.12; 0.84 10.82 16.46; 0.84 9.25 16.45; 0.83 3.05 6.00; 2.17 1.74 8.04; 0.83 3.06 10.08; 2.17 1.74 12.13; 0.83 3.02 14.16; 0.83 0.43 6.00; 2.17 12.22 8.04; 0.83 0.44 10.07; 2.18 12.23 12.11; 0.84 0.41 14.22; 0.83 10.91 6.00; 2.17 9.60 8.04; 0.83 10.90 10.08; 2.18 9.57 12.13; 0.83 10.92 14.09; 0.83 8.29 6.00; 2.17 6.98 8.04; 0.83 8.28 10.10; 2.18 6.98 12.25; 0.84 8.31 14.33; 0.83 5.67 6.00; 2.17 4.36 8.04; 0.83 5.69 10.11; 2.17 4.37 12.12; 0.83 5.63 14.25"}, "run_times": ["structure search with the learned potential PET-MAD and D3 (145 atoms): 253 s on 16 vCPUs (Intel Xeon).", "r²SCAN+rVV10 relaxation of the stack in our DFT code (145 atoms): 278 s on 32 vCPUs (AMD EPYC).", "r²SCAN+rVV10 gating of the stack with frozen ions in our DFT code (145 atoms): 521 s on 16 vCPUs (AMD EPYC).", "r²SCAN+rVV10 gating of the stack with relaxed ions in our DFT code (145 atoms): 1,056 s on 32 vCPUs (AMD EPYC).", "r²SCAN+rVV10 dielectric response of the bulk crystal in our DFT code (4 atoms): 13 s on 16 vCPUs (AMD EPYC)."]}